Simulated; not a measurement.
{"formula": "C10H10BaO8S2", "space_group": "C2/c", "property": "electronic permittivity and Born charges", "method": {"name": "HSE06 perturbation theory, with the ions held, on the structure from r²SCAN+rVV10", "program": "dft", "known_error": "In our tests of HSE06 on 19 crystals without moments, the electronic permittivity was typically 2% from the measured one, and at worst 35% too low, but no tested crystal was molecular or hydrogen-bonded."}, "notes": ["The indices and the reflectance, at normal incidence, hold well below the gap and above the vibrations, and the polarisability is by Clausius and Mossotti's relation. A single permittivity is a mean over directions, and the single index and the reflectance follow from the mean electronic permittivity. The principal indices are listed lowest first, and the birefringence is their spread.", "Tensors have x along a and y in the plane of a and b, and a Born tensor is that of the atom at its site's listed position, with a row for each direction of the field. An element's sites are numbered in the structure's order.", "The structure's stability wasn't tested in HSE06.", "The remaining notes are on the crystal's structure and ground state.", "The gap in r²SCAN+rVV10 is typically 20 to 30% too narrow, by our tests."], "structure": {"cell": {"a": 22.504, "b": 5.662, "c": 10.086, "beta": 92.76}, "sites": [["Ba", "4e", 0, 0.1536, 0.25], ["H", "8f", 0.0684, 0.1153, 0.5194], ["H", "8f", 0.0559, 0.3447, 0.5983], ["H", "8f", 0.1556, -0.0056, 0.0963], ["H", "8f", 0.1621, 0.3221, 0.3135], ["H", "8f", 0.2302, 0.2628, 0.702], ["C", "8f", 0.177, 0.3757, 0.9366], ["C", "8f", 0.1949, 0.4334, 0.3647], ["C", "8f", 0.2022, 0.0307, 0.0837], ["C", "8f", 0.2189, 0.2253, 0.0057], ["C", "8f", 0.2441, 0.1127, 0.6449], ["O", "8f", 0.0425, 0.1832, 0.5839], ["O", "8f", 0.0701, 0.4849, 0.8484], ["O", "8f", 0.0825, 0.3353, 0.0746], ["O", "8f", 0.0937, 0.0692, 0.8876], ["S", "8f", 0.0997, 0.3136, 0.9364]], "relaxed_in": "r²SCAN+rVV10", "starting_structure": "a measured one from the Crystallography Open Database"}, "values": {"electronic_permittivity": 2.82, "refractive_index": 1.68, "principal_refractive_indices": [1.617, 1.696, 1.725], "birefringence": 0.108, "reflectance_below_the_gap": 0.064, "electronic_polarisability_Å3_per_formula_unit": 29.0, "electronic_permittivity_tensor": [[2.97, 0, 0.05], [0, 2.88, 0], [0.05, 0, 2.62]], "born_charges_e": [{"site": "Ba", "mean": 3.07, "tensor": [[3.45, 0, 0], [0, 2.84, 0], [0.1, 0, 2.91]]}, {"site": "H1", "mean": 0.55, "tensor": [[0.49, -0.26, -0.17], [-0.24, 0.64, 0.28], [-0.1, 0.22, 0.52]]}, {"site": "H2", "mean": 0.57, "tensor": [[0.45, 0.21, 0.06], [0.13, 0.83, -0.05], [0.01, -0.12, 0.42]]}, {"site": "H3", "mean": 0.13, "tensor": [[0.1, -0.03, 0.03], [-0.03, 0.14, 0.04], [0.03, 0.02, 0.16]]}, {"site": "H4", "mean": 0.17, "tensor": [[0.17, -0.04, -0.04], [-0.02, 0.15, -0.04], [-0.04, -0.02, 0.18]]}, {"site": "H5", "mean": 0.12, "tensor": [[0, 0.02, 0], [0.03, 0.09, -0.03], [0, 0.05, 0.26]]}, {"site": "C1", "mean": -0.3, "tensor": [[-0.35, 0, 0], [0, -0.28, -0.07], [0.03, -0.09, -0.26]]}, {"site": "C2", "mean": -0.13, "tensor": [[-0.07, -0.09, -0.08], [0.17, -0.12, -0.02], [0.13, -0.09, -0.2]]}, {"site": "C3", "mean": -0.02, "tensor": [[0.05, 0.01, 0], [0.05, -0.05, -0.12], [0.02, -0.11, -0.05]]}, {"site": "C4", "mean": -0.03, "tensor": [[-0.26, -0.25, 0.15], [-0.07, 0.08, -0.06], [0.01, -0.05, 0.08]]}, {"site": "C5", "mean": -0.13, "tensor": [[-0.14, -0.1, -0.06], [-0.18, -0.07, 0.02], [-0.18, 0.03, -0.18]]}, {"site": "O1", "mean": -1.11, "tensor": [[-1.09, -0.06, 0.07], [0.07, -1.23, -0.01], [0.08, 0.09, -1.01]]}, {"site": "O2", "mean": -1.51, "tensor": [[-1.65, 0.63, -0.55], [0.57, -1.54, 0.44], [-0.49, 0.56, -1.35]]}, {"site": "O3", "mean": -1.57, "tensor": [[-1.67, 0.01, 0.77], [0.1, -1.14, -0.28], [0.52, -0.05, -1.91]]}, {"site": "O4", "mean": -1.61, "tensor": [[-1.52, -0.7, -0.2], [-0.36, -2.15, -0.43], [-0.16, -0.29, -1.15]]}, {"site": "S", "mean": 3.34, "tensor": [[3.75, 0.11, 0.02], [-0.27, 3.21, 0.36], [0.08, -0.02, 3.04]]}]}, "ground_state": {"method": "r²SCAN+rVV10", "program": "dft", "energy_above_hull_meV_per_atom": 160, "magnetic_order": "none"}, "run_times": {"this_property": ["HSE06 single point (62 atoms, 6 k-points): 54 s on 16 vCPUs (Intel Xeon).", "HSE06 DFPT permittivity and Born charges with their ground state (62 atoms, 6 k-points, further k-points of its own for the field's response): 56 s on 32 vCPUs (AMD EPYC).", "Together these used 44 vCPU-minutes."]}}